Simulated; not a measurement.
{"formula": "CuSnSb", "space_group": "P3m1", "property": "relaxed structure and formation energy", "method": {"name": "r²SCAN+rVV10", "program": "dft"}, "notes": ["A learned potential took the relaxation's first steps, and DFT finished it. No distortion of lower symmetry was looked for, except any that an order of spins or orbitals brings, so the crystal may be unstable against one.", "The values with spin–orbit coupling rest on a further run, with no atom moved. All the others leave it out.", "The hull is built from a list of measured and predicted phases of these elements, in the same method. Most of those were relaxed by a learned potential and then loosely by DFT, which in a few left the potential's cell as it was.", "In our tests the cohesive energies of 22 transition metals missed by 0.4 eV per atom on average, and a compound carries its elements' errors in proportion.", "The states at the Fermi level are averaged over about 0.1 eV.", "The formation energy is relative to fcc Cu, grey Sn and rhombohedral Sb.", "Our list of phases has no other structure of this formula, so none was compared."], "structure": {"cell": {"a": 4.047, "c": 4.781}, "sites": [["Cu", "1a", 0, 0, 0], ["Sn", "1b", "1/3", "2/3", 0.271], ["Sb", "1c", "2/3", "1/3", 0.767]], "relaxed_in": "r²SCAN+rVV10", "before_relaxation": {"source": "a calculated one from the Alexandria database", "space_group": "P3m1", "cell": {"a": 4.191, "c": 4.765}, "sites": [["Cu", "1a", 0, 0, 0], ["Sn", "1b", "1/3", "2/3", 0.273], ["Sb", "1c", "2/3", "1/3", 0.7906]]}}, "values": {"formation_energy_eV_per_atom": 0.105, "energy_above_hull_meV_per_atom": 115, "cohesive_energy_eV_per_atom": 3.36, "band_gap_eV": 0.0, "states_at_fermi_level_per_eV_per_atom": 0.39, "unenhanced_sommerfeld_coefficient_mJ_per_K2_per_mol_of_atoms": 0.92, "density_g_per_cm3": 7.44, "volume_Å3_per_atom": 22.6, "magnetic_order": "none", "formation_energy_with_spin_orbit_eV_per_atom": 0.107, "band_gap_with_spin_orbit_eV": 0.0, "states_at_fermi_level_with_spin_orbit_per_eV_per_atom": 0.39, "dimensions_of_bonding": 3, "is_polar": true, "nearest_neighbours_Å": {"Cu–Sb": 2.59, "Cu–Sn": 2.67}, "neighbours": {"Cu": "3 Sb at 2.59 Å and 3 Sn at 2.67 Å", "Sn": "3 Cu at 2.67 Å and 6 Sb (3 at 3.33 and 3 at 3.36 Å)", "Sb": "3 Cu at 2.59 Å and 6 Sn (3 at 3.33 and 3 at 3.36 Å)"}, "lowest_mixture_of_other_formulas": [{"formula": "CuSn", "space_group": "P6_3/mmc", "share_of_atoms": 0.667, "formation_energy_eV_per_atom": -0.016, "structure_is_from": "the Materials Project"}, {"formula": "Sb", "share_of_atoms": 0.333}], "energy_above_that_mixture_meV_per_atom": 115}, "notes_on_the_results": {"notes": ["No lower state came from starting with parallel spins."], "on_the_method": {"known_error": "On compounds with a large volume per atom in our tests, it missed measured formation enthalpies by 0.06 eV per atom and volumes by 1.7% on average. Its competing phases and elements may have used any of our builds. Put on one zero, their energies agreed within 0.13 meV per atom in nine of ten, but about one magnetic run in fifty ended in another state."}}, "run_times": {"relaxation_and_ground_state": ["The learned potential PET-MAD, first guess at the structure, which DFT may not use (3 atoms): 12 s on 4 vCPUs (Intel Xeon).", "r²SCAN+rVV10 single point, 4 runs (3 atoms): from 8 s (144 k-points, spin-polarised) to 13 s (486 k-points, spin-polarised, light settings) on 4 vCPUs (Intel Xeon), summing to 41 s.", "r²SCAN+rVV10 relaxation (3 atoms, 648 k-points, 10 steps): 29 s on 4 vCPUs (Intel Xeon).", "r²SCAN+rVV10 relaxation (3 atoms, 3,584 k-points, 7 steps): 25 s on 16 vCPUs (Intel Xeon).", "r²SCAN+rVV10 single point with band energies (3 atoms, 800 k-points, bands at 376 k-points): 19 s on 4 vCPUs (Intel Xeon).", "r²SCAN+rVV10 single point with density of states (3 atoms, 2,304 k-points): 25 s on 4 vCPUs (Intel Xeon).", "r²SCAN+rVV10+SOC single point with density of states (3 atoms, 2,304 k-points): 14 s on 16 vCPUs (AMD EPYC).", "Together these used 19 vCPU-minutes."]}}